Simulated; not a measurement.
{"formula": "Mn2IrS6", "space_group": "P-1", "property": "one free layer's structure and bands, and the energy to peel it off the crystal", "method": {"name": "r²SCAN+rVV10, with HSE06 for the gap that is marked so", "program": "dft", "known_error": "Layers with moments or a Hubbard U are all but untested against measurement, and in our tests of r²SCAN+rVV10 on others its exfoliation energies lay within the wide scatter of measurements for three crystals and 35% under the one measurement for a fourth, the gaps of 11 monolayers were on average a fifth narrower than tunnelling spectra give on a substrate (which itself narrows them), and the ionisation energies of three dichalcogenides were within 0.15 eV of the usual values on a substrate, so that with the narrow gaps their affinities came out 0.4 to 0.6 eV too large, while wide-gap BN's ionisation energy was 1.5 eV too small. Those tests were all without HSE06."}, "notes": ["The gap is called direct or indirect in the zone of the layer's magnetic cell.", "Here k is in the reciprocal vectors of the layer's cell.", "The layer's other figures leave out spin–orbit coupling.", "The free layer keeps the order of spins that it has within the crystal, and no other was tried.", "The shortest contact between the crystal's layers is S–S.", "The layer was relaxed with about 14 Å of vacuum between its images, keeping its symmetry, and wasn't tested for distortions or unstable vibrations. Its cell is converged to about 0.3% by its stress, with any steps made between relaxations in fixed cells.", "The space group and the ground state are the bulk crystal's, as are the sizes of the errors in the later notes, though their warnings about the method hold for the layer too.", "The remaining notes are on the crystal's structure and ground state.", "r²SCAN+rVV10 can choose the wrong magnetic order, or give one to a crystal that really has none."], "caution": "Some of these results are doubtful; see the notes after them.", "structure": {"free_layer": {"layer_group_in_its_standard_setting": "p-1", "cell": {"a": 10.146, "b": 12.044, "gamma": 108.49}, "columns": ["element", "x", "y", "height_Å", "moment_within_its_sphere_μB"], "atoms": [["Mn", 0.4589, 0.1253, -0.042, -2.94], ["Mn", 0.9589, 0.6254, -0.042, 2.94], ["Mn", 0.2125, 0.8672, -0.012, -2.87], ["Mn", 0.7125, 0.3672, -0.012, 2.87], ["Mn", 0.2875, 0.6328, 0.012, 2.87], ["Mn", 0.7875, 0.1328, 0.012, -2.87], ["Mn", 0.0411, 0.3747, 0.042, 2.94], ["Mn", 0.5411, 0.8747, 0.042, -2.94], ["Ir", 0.1078, 0.1088, 0.0, 0.02], ["Ir", 0.3922, 0.3912, 0.0, -0.02], ["Ir", 0.6078, 0.6088, 0.0, -0.02], ["Ir", 0.8922, 0.8912, 0.0, 0.02], ["S", 0.4162, 0.5498, -1.415, -0.07], ["S", 0.9162, 0.0498, -1.415, 0.07], ["S", 0.3524, 0.7941, -1.372, 0.03], ["S", 0.8524, 0.2941, -1.372, -0.03], ["S", 0.0187, 0.794, -1.357, -0.02], ["S", 0.5187, 0.294, -1.357, 0.02], ["S", 0.0948, 0.5415, -1.314, -0.1], ["S", 0.5948, 0.0415, -1.314, 0.1], ["S", 0.2598, 0.0357, -1.309, 0.09], ["S", 0.7598, 0.5357, -1.309, -0.09], ["S", 0.1833, 0.2907, -1.195, -0.05], ["S", 0.6833, 0.7907, -1.195, 0.05], ["S", 0.3167, 0.2093, 1.195, 0.05], ["S", 0.8167, 0.7093, 1.195, -0.05], ["S", 0.2402, 0.4643, 1.309, -0.09], ["S", 0.7402, 0.9643, 1.309, 0.09], ["S", 0.4052, 0.9585, 1.314, 0.1], ["S", 0.9052, 0.4585, 1.314, -0.1], ["S", 0.4813, 0.706, 1.357, 0.02], ["S", 0.9813, 0.206, 1.357, -0.02], ["S", 0.1476, 0.7059, 1.372, -0.03], ["S", 0.6476, 0.2059, 1.372, 0.03], ["S", 0.0838, 0.9502, 1.415, 0.07], ["S", 0.5838, 0.4502, 1.415, -0.07]], "relaxed_in": "r²SCAN+rVV10"}, "bulk_crystal": {"cell": {"a": 6.533, "b": 7.678, "c": 7.791, "alpha": 97.86, "beta": 102.36, "gamma": 115.08}, "sites": [["Mn", "2i", 0.234, 0.1549, 0.1531], ["Mn", "2i", 0.2485, 0.8302, 0.8364], ["Ir", "2i", 0.2822, 0.4987, 0.4991], ["S", "2i", 0.116, 0.7234, 0.5156], ["S", "2i", 0.1269, 0.4064, 0.1723], ["S", "2i", 0.1281, 0.0759, 0.8365], ["S", "2i", 0.3597, 0.2288, 0.4737], ["S", "2i", 0.378, 0.9244, 0.1532], ["S", "2i", 0.391, 0.5975, 0.8235]], "relaxed_in": "r²SCAN+rVV10", "starting_structure": "a calculated one from the Alexandria database"}}, "values": {"exfoliation_energy_meV_per_Å2": 19.9, "exfoliation_energy_meV_per_atom": 64, "exfoliation_energy_from_a_better_stacking_meV_per_Å2": 20.2, "layer_band_gap_eV": 0.24, "layer_gap_is_direct": true, "layer_valence_top_at": "k = (0.5, −0.5)", "layer_conduction_bottom_at": "k = (0.5, −0.5)", "layer_band_gap_hse06_eV": 0.73, "layer_band_gap_with_spin_orbit_eV": 0.22, "layer_ionisation_energy_eV": 5.82, "layer_electron_affinity_eV": 5.58, "layer_magnetic_order": "antiferromagnetic", "layer_thickness_between_outermost_nuclei_Å": 2.83, "layer_strain_when_freed_percent": {"least": -0.2, "greatest": -0.1}, "layer_spacing_in_the_crystal_Å": 5.75, "shortest_contact_between_layers_Å": 3.59}, "ground_state": {"method": "r²SCAN+rVV10", "program": "dft", "energy_above_hull_meV_per_atom": 64, "magnetic_order": "antiferromagnetic"}, "notes_on_the_results": {"notes": ["By an estimate from runs of rigid layers, the crystal would gain 0.3 meV/Å² by sliding its layers to another stacking.", "Where the edges lie is less sure than the gap, since other valleys may come close.", "In HSE06, by the DFT code, at the same positions and without spin–orbit coupling, the layer's gap is 0.73 eV. The crystal's gap in HSE06 is 0.71 eV.", "In the DFT code's r²SCAN+rVV10, the layer's gap is 0.22 eV with spin–orbit coupling and 0.24 eV without. The gaps alone don't show whether it has inverted the bands. The edges weren't searched for, so the gap with it may be narrower. The run with the coupling was started with the spins along the layer's normal.", "The cell given is the layer's magnetic one, with 2 times the area of its chemical cell.", "The remaining notes are on the crystal's structure and ground state.", "The crystal's relaxation began in space group C2/m with 9 atoms in the primitive cell, and didn't keep that symmetry.", "Against the structure on which the magnetic orders were first compared, the lowest one's relaxation shifts atoms by up to 0.22 Å.", "The ground state's band edges weren't searched for again with spin–orbit coupling, so its gap with that may be too wide.", "Calculated moments can open a gap as narrow as this crystal's in one that is really a metal, as r²SCAN's do in TaSe₂, though a real gap may also be wider."]}, "run_times": {"this_property": ["r²SCAN+rVV10 single point, 12 runs (36 atoms, spin-polarised): from 23 s (9 k-points, cell with vacuum) to 38 s (63 k-points) on 16 vCPUs (AMD EPYC), summing to 6.3 min.", "r²SCAN+rVV10 relaxation in a fixed cell, 5 runs (36 atoms, 9 k-points, spin-polarised, cell with vacuum): from 31 s (4 steps) to 41 s (6 steps) on 16 vCPUs (AMD EPYC), summing to 3.0 min.", "r²SCAN+rVV10 single point with band energies, 5 runs (36 atoms, spin-polarised, cell with vacuum): from 53 s (9 k-points, bands at 16 k-points) to 98 s (9 k-points, bands at 37 k-points) on 16 vCPUs (AMD EPYC), summing to 5.9 min.", "HSE06 single point with band energies, 6 runs (36 atoms, spin-polarised): from 54 s (12 k-points, bands at 1 k-point) to 4.5 min (4 k-points, bands at 10 k-points, cell with vacuum) on 32 vCPUs (AMD EPYC), summing to 11 min.", "PBEsol+U single point, 6 runs (36 atoms, 4 k-points, spin-polarised, cell with vacuum): 11 to 22 s each on 16 vCPUs (AMD EPYC), summing to 1.7 min.", "PBEsol+U single point, 6 runs (36 atoms, 6 k-points, spin-polarised): 17 to 27 s each on 4 vCPUs (AMD EPYC), summing to 2.2 min.", "PBEsol+U search for the lowest filling of the orbitals (36 atoms, 4 k-points, spin-polarised, cell with vacuum, light settings): 27 s on 16 vCPUs (AMD EPYC).", "PBEsol+U search for the lowest filling of the orbitals (36 atoms, 6 k-points, spin-polarised, light settings): 35 s on 4 vCPUs (AMD EPYC).", "r²SCAN+rVV10+SOC single point with band energies (36 atoms, 8 k-points, bands at 13 k-points, cell with vacuum): 3.1 min on 16 vCPUs (AMD EPYC).", "Together these used 11 vCPU-hours."]}}